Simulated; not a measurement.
{"conductor": "Al3Zr (D023)", "space_group": "I4/mmm (139)", "shape": "a free-standing (101) film with both faces ending in Al that, as cut, lies 0.49 Å above the next layer, of Al", "atoms_in_the_bare_cut's_repeat": "Al19Zr6", "nominal_thickness_nm_at_r²SCAN's_lattice": 1.22, "series": ["The (101) films of Al3Zr (D023) with both faces ending in Al that, as cut, lies 0.49 Å above the next layer, of Al", "Conductors' bare films of about 1.15 nm in thickness"], "about": "The ballistic conductance counts the channels that are open along the current, with the atoms at rest. It's the most that this perfect periodic structure could pass, with ideal contacts, and isn't a resistivity: a real line conducts far less once it's longer than a mean free path, and roughness can scatter its surface's states most.", "method": "Plane-wave PAW DFT in VASP, in r²SCAN, PBEsol, RPBE and PBEsol+SOC, at 450 eV, with the datasets Al and Zr_sv, about 15 Å of vacuum and no dipole correction. The structure is r²SCAN's, and in PBEsol and RPBE it's scaled evenly to that method's own bulk volume, without being relaxed again. PBEsol+SOC adds spin–orbit coupling to PBEsol's converged potential, without further self-consistency. The self-consistent run, which gives the work function, has a Gaussian smearing of 0.06 eV, and k-points that span 60 Å or more. In its fixed potential we took the bands and their slopes at 72 k-points in r²SCAN. Our own script then continued each level linearly across its cell of that mesh, found the chemical potential at 300 K, and averaged the number of open channels over the electrons' energies. The bulk's values are calculated likewise, along the same direction. The nominal thickness is that of a layer that holds the conductor's atoms at the bulk's mean volume for an atom. The excess energy is at 0 K, over as much of the bulk crystal as its atoms make, with the rest as Al metal. That is a lower bound, as the conductor may form a richer compound before it can stand beside that element. 1 fΩ m² is 10⁻¹⁵ Ω m², and one quantum is 77.5 µS.", "structure_found_by": "It's a flat cut through the crystal. It keeps r²SCAN's bulk lattice along its plane, in the shortest repeat. PBEsol relaxed all its atoms, both as cut and from a shaken start with no symmetry. The shaken one ended no lower, to within 8 meV, so r²SCAN then relaxed the other. Longer repeats and other packings weren't searched, so it needn't be the lowest form, and a real film might reconstruct or break up. r²SCAN's relaxation has 0.1 eV of smearing, and k-points that span 40 Å or more. With those it also tried a start with parallel moments and one with mixed signs. No moment of 0.1 μB stayed that lowers the cell by 3 meV, so the final runs start with no spin.", "tests": "Our sums gave free electrons' exact conductance within 1% in one, two and three dimensions, but they can miscount at a node or a small gap, usually upwards, unless the mesh there is very fine. Several metals' bulk conductances are within about 1% of those that a second code, our DFT code, gave by another method, and CoSi's and CuAl2's within 3%. A finer mesh moved most tested bulks' by at most about 1%. In seven films, of Cu, Ru, Mo, NiAl, MoP, CoSi and NbAs, a cutoff of 600 eV, 5 Å more vacuum, denser k-points or a finer mesh for the bands moved r²SCAN's conductance by at most 1.1%, its excess energy by 0.4% and its work function by 0.03 eV (0.7%). ", "lab_check": "The conductance hasn't been checked against measurements. The work functions missed our check, on 24 clean faces of ten elements, in films of 1.5 nm or more, against Derry, Kern and Worth's recommended values (as arXiv:1902.07811 quotes them). On average r²SCAN's were 0.28 eV (5.9%) off, PBEsol's 0.20 eV (4.2%) and RPBE's 0.41 eV (8.7%), mostly too low, where our mark was 5%. Their changes between faces were 38 to 43% off, against a mark of 35%, though about 89% had the right sign.", "results": {"r²SCAN": {"ballistic_conductance_along": {"[010]": {"in_quanta_of_2e2_over_h_per_nm_of_width": 6.16, "per_area_of_the_cross_section_per_fOhm_m2": 0.392, "the_bulk's_per_fOhm_m2": 0.435, "over_the_bulk's": 0.9, "quanta_with_the_chemical_potential_shifted_by_eV": {"-0.2": 6.92, "-0.1": 6.84, "+0.1": 5.21, "+0.2": 5.07}, "conductivity_over_the_bulk's_if_all_states_had_one_lifetime": 0.37}, "[1-1-1]": {"in_quanta_of_2e2_over_h_per_nm_of_width": 4.19, "per_area_of_the_cross_section_per_fOhm_m2": 0.267, "the_bulk's_per_fOhm_m2": 0.313, "over_the_bulk's": 0.852, "quanta_with_the_chemical_potential_shifted_by_eV": {"-0.2": 4.54, "-0.1": 4.62, "+0.1": 4.0, "+0.2": 4.05}, "conductivity_over_the_bulk's_if_all_states_had_one_lifetime": 0.329}}, "density_of_states_at_the_chemical_potential_per_eV_and_atom_of_the_conductor": 0.596, "the_bulk's_density_of_states": 0.238, "work_function_eV": 4.7, "excess_energy_eV_per_atom": 0.339, "excess_energy_per_nominal_surface_J_m2": 1.92}, "PBEsol": {"lengths_scaled_by": 0.9977, "ballistic_conductance_along": {"[010]": {"in_quanta_of_2e2_over_h_per_nm_of_width": 6.24, "per_area_of_the_cross_section_per_fOhm_m2": 0.398, "the_bulk's_per_fOhm_m2": 0.442, "over_the_bulk's": 0.902, "quanta_with_the_chemical_potential_shifted_by_eV": {"-0.2": 6.91, "-0.1": 6.91, "+0.1": 5.26, "+0.2": 5.05}, "conductivity_over_the_bulk's_if_all_states_had_one_lifetime": 0.364}, "[1-1-1]": {"in_quanta_of_2e2_over_h_per_nm_of_width": 4.49, "per_area_of_the_cross_section_per_fOhm_m2": 0.287, "the_bulk's_per_fOhm_m2": 0.315, "over_the_bulk's": 0.91, "quanta_with_the_chemical_potential_shifted_by_eV": {"-0.2": 4.56, "-0.1": 4.57, "+0.1": 4.12, "+0.2": 3.96}, "conductivity_over_the_bulk's_if_all_states_had_one_lifetime": 0.351}}, "density_of_states_at_the_chemical_potential_per_eV_and_atom_of_the_conductor": 0.677, "the_bulk's_density_of_states": 0.256, "work_function_eV": 4.64, "excess_energy_eV_per_atom": 0.344, "excess_energy_per_nominal_surface_J_m2": 1.96}, "RPBE": {"lengths_scaled_by": 1.0113, "ballistic_conductance_along": {"[010]": {"in_quanta_of_2e2_over_h_per_nm_of_width": 6.22, "per_area_of_the_cross_section_per_fOhm_m2": 0.392, "the_bulk's_per_fOhm_m2": 0.428, "over_the_bulk's": 0.916, "quanta_with_the_chemical_potential_shifted_by_eV": {"-0.2": 6.84, "-0.1": 7.08, "+0.1": 5.23, "+0.2": 5.0}, "conductivity_over_the_bulk's_if_all_states_had_one_lifetime": 0.382}, "[1-1-1]": {"in_quanta_of_2e2_over_h_per_nm_of_width": 4.44, "per_area_of_the_cross_section_per_fOhm_m2": 0.28, "the_bulk's_per_fOhm_m2": 0.305, "over_the_bulk's": 0.917, "quanta_with_the_chemical_potential_shifted_by_eV": {"-0.2": 4.41, "-0.1": 4.63, "+0.1": 4.05, "+0.2": 3.93}, "conductivity_over_the_bulk's_if_all_states_had_one_lifetime": 0.36}}, "density_of_states_at_the_chemical_potential_per_eV_and_atom_of_the_conductor": 0.666, "the_bulk's_density_of_states": 0.261, "work_function_eV": 4.51, "excess_energy_eV_per_atom": 0.298, "excess_energy_per_nominal_surface_J_m2": 1.65}, "PBEsol+SOC": {"lengths_scaled_by": 0.9977, "ballistic_conductance_along": {"[010]": {"in_quanta_of_2e2_over_h_per_nm_of_width": 6.18, "per_area_of_the_cross_section_per_fOhm_m2": 0.395, "the_bulk's_per_fOhm_m2": 0.441, "over_the_bulk's": 0.894, "quanta_with_the_chemical_potential_shifted_by_eV": {"-0.2": 6.85, "-0.1": 6.77, "+0.1": 5.22, "+0.2": 5.08}, "conductivity_over_the_bulk's_if_all_states_had_one_lifetime": 0.357}, "[1-1-1]": {"in_quanta_of_2e2_over_h_per_nm_of_width": 4.35, "per_area_of_the_cross_section_per_fOhm_m2": 0.277, "the_bulk's_per_fOhm_m2": 0.315, "over_the_bulk's": 0.881, "quanta_with_the_chemical_potential_shifted_by_eV": {"-0.2": 4.53, "-0.1": 4.47, "+0.1": 4.07, "+0.2": 3.9}, "conductivity_over_the_bulk's_if_all_states_had_one_lifetime": 0.334}}, "density_of_states_at_the_chemical_potential_per_eV_and_atom_of_the_conductor": 0.678, "the_bulk's_density_of_states": 0.256}}, "agreement_on_the_conductance_per_area": {"[010]": {"range_across_methods_as_percent_of_their_mean": 2, "it_is": "below the bulk's in every method"}, "[1-1-1]": {"range_across_methods_as_percent_of_their_mean": 7, "it_is": "below the bulk's in every method"}}, "inside_the_film": {"about": "In r²SCAN. The shares of the conductance along [010] weigh each state by its projections on the atoms' spheres, which favour d orbitals.", "layers": 25, "spacings_of_the_top_layers_in_the_bulk_and_here_A": [[0.489, 0.577], [0.485, 0.486], [0.511, 0.333]], "percent_of_the_conductance_by_layer_from_the_top": [["Al", 4.0], ["Al", 2.7], ["Al", 2.0], ["Zr", 12.9], ["Al", 1.6], ["Zr", 11.1], ["Al", 1.1], ["Al", 1.5], ["Al", 1.1], ["Al", 1.1], ["Al", 1.0], ["Zr", 9.7], ["Al", 0.9], ["Zr", 9.7], ["Al", 1.0], ["Al", 1.1], ["Al", 1.1], ["Al", 1.5], ["Al", 1.1], ["Zr", 11.1], ["Al", 1.6], ["Zr", 12.9], ["Al", 2.0], ["Al", 2.7], ["Al", 4.0]]}, "structure_in_r²SCAN": {"repeat_A": [[3.998, 0.0, 0.0], [1.999, 8.8363, 0.0]], "currents'_directions": {"[010]": [1.0, 0.0, 0.0], "[1-1-1]": [0.221, 0.975, 0.0]}, "atoms_A": [["Al", 3.998, 2.483, 7.468], ["Al", 1.999, 4.537, 8.045], ["Al", 3.998, 6.445, 8.532], ["Zr", 3.998, -0.14, 8.865], ["Al", 1.999, 1.86, 9.336], ["Zr", 3.998, 3.837, 10.005], ["Al", 1.999, 6.008, 10.431], ["Al", 3.998, 8.126, 10.83], ["Al", 3.998, 1.361, 11.344], ["Al", 1.999, 3.437, 11.915], ["Al", 3.998, 5.563, 12.381], ["Zr", 1.999, 7.781, 12.865], ["Al", 1.999, 0.904, 13.35], ["Zr", 3.998, 2.864, 13.835], ["Al", 1.999, 5.082, 14.319], ["Al", 3.998, 7.208, 14.785], ["Al", 3.998, 0.448, 15.356], ["Al", 1.999, 2.52, 15.87], ["Al", 3.998, 4.637, 16.269], ["Zr", 1.999, 6.808, 16.695], ["Al", 1.999, -0.051, 17.364], ["Zr", 3.998, 1.948, 17.835], ["Al", 1.999, 4.2, 18.168], ["Al", 3.998, 6.108, 18.655], ["Al", 0.0, -0.674, 19.232]]}, "run_times": ["r²SCAN relaxation of a bulk crystal, in VASP, 4 runs (1 to 8 atoms): 12 to 1,015 s each on 16 vCPUs (AMD EPYC, Intel Xeon).", "r²SCAN bands of a bulk crystal, in VASP (8 atoms): 2,958 s on 32 vCPUs (AMD EPYC).", "PBEsol relaxation of a bulk crystal, in VASP, 4 runs (1 to 8 atoms): 6 to 493 s each on 16 vCPUs (AMD EPYC).", "PBEsol bands of a bulk crystal, in VASP (8 atoms): 1,042 s on 32 vCPUs (Intel Xeon).", "RPBE relaxation of a bulk crystal, in VASP, 4 runs (1 to 8 atoms): 6 to 1,514 s each on 16 vCPUs (AMD EPYC, Intel Xeon).", "RPBE bands of a bulk crystal, in VASP (8 atoms): 1,830 s on 32 vCPUs (AMD EPYC).", "PBEsol bands with spin–orbit coupling of a bulk crystal, in VASP (8 atoms): 4,928 s on 32 vCPUs (Intel Xeon).", "PBEsol relaxation of a film, in VASP, 2 runs (25 atoms): 597 to 598 s each on 32 vCPUs (AMD EPYC, Intel Xeon).", "r²SCAN relaxation of a film, in VASP (25 atoms): 1,010 s on 32 vCPUs (Intel Xeon).", "r²SCAN single point of a film, in VASP, 2 runs (25 atoms): 2,006 to 2,794 s each on 32 vCPUs (AMD EPYC, Intel Xeon).", "r²SCAN bands of a film, in VASP (25 atoms): 1,565 s on 32 vCPUs (AMD EPYC).", "r²SCAN single point of a bulk crystal, in VASP, 2 runs (1 to 8 atoms): 20 to 2,388 s each on 16 vCPUs (AMD EPYC).", "PBEsol bands of a film, in VASP (25 atoms): 854 s on 32 vCPUs (AMD EPYC).", "PBEsol single point of a bulk crystal, in VASP, 2 runs (1 to 8 atoms): 5 to 1,086 s each on 16 vCPUs (AMD EPYC).", "RPBE bands of a film, in VASP (25 atoms): 730 s on 32 vCPUs (AMD EPYC).", "RPBE single point of a bulk crystal, in VASP, 2 runs (1 to 8 atoms): 37 to 740 s each on 16 vCPUs (AMD EPYC, Intel Xeon).", "PBEsol bands with spin–orbit coupling of a film, in VASP (25 atoms): 2,969 s on 32 vCPUs (AMD EPYC)."]}